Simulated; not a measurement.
{"formula": "KNa2O(OH)", "space_group": "I4mm", "property": "point defect", "of": {"defect": "K vacancy"}, "method": {"name": "HSE06 supercell at one k-point, with the atoms held where r²SCAN left them after a search in PBEsol, and corrected for its size", "program": "VASP 6.6.1, with our DFT code for the band gap and the permittivities, and pydefect 0.10.1 for the correction", "known_error": "This sort of defect wasn't checked systematically, but donors' levels deeper than 0.1 eV were 0.3 eV from measured ones on average, and anion vacancies' 0.5 eV; it binds localised holes less deeply than our study in r²SCAN, by up to 2 eV in the widest gaps."}, "notes": ["Charges from +1 to −1 were calculated, in a supercell of 54 atoms whose images lie 9.8 Å apart. There, at one mean-value k-point, away from Γ, VASP relaxed five defect structures with PBEsol, and then, with r²SCAN, the best at each charge that the defect held. A relaxation stops, often at its first step in the second functional, once it is predicted to gain under 4 meV more in the first or 8 meV in the second, and that gain is counted. One that runs out of steps may have up to 50 meV left. The size correction (after Kumagai and Oba) uses a static permittivity of 8.2 to 14.2 by axis.", "The remaining notes are on the crystal's structure and ground state.", "The gap in r²SCAN is typically 20 to 30% too narrow, by our tests."], "caution": "Some of these results are doubtful; see the notes after them.", "structure": {"cell": {"a": 3.901, "c": 10.448}, "sites": [["K", "2a", 0, 0, 0], ["Na", "4b", 0, 0.5, 0.2416], ["O", "2a", 0, 0, 0.364], ["O", "2a", 0, 0, 0.6302], ["H", "2a", 0, 0, 0.4601]], "relaxed_in": "r²SCAN", "starting_structure": "a calculated one, made by putting other elements into a structure from the Materials Project or the Crystallography Open Database and relaxing it with the learned potential PET-OMat"}, "values": {"host_band_gap_eV": 3.84, "stable_charges": [0, -1], "further_charges_may_be_stable": true, "transition_levels": [{"charges": "0/-1", "above_valence_band_eV": null, "below_conduction_band_eV": null}]}, "ground_state": {"method": "r²SCAN", "program": "our DFT code", "energy_above_hull_meV_per_atom": 41, "magnetic_order": "none"}, "notes_on_the_results": {"notes": ["VASP then ran HSE06 on two of the defect's structures and on the perfect cell, with the atoms held. Those are the states that were stable in r²SCAN or might become so, and the hybrid hasn't tested any other charge. The valence-band top is the perfect cell's highest level, moved by r²SCAN's step from its k-point to the true top, and the gap of 3.8 eV is HSE06's by our DFT code.", "As the Fermi level rises through the gap, the defect's charge goes from 0 to −1. (0/−1) isn't settled: at a charge of 0, the study in r²SCAN, with self-interaction taken out, traps its hole, and the hybrid binds it less than that study does, and by under 0.6 eV if at all, on a structure from that study. It isn't known whether the defect can turn positive.", "Counting from the valence-band top, the study from r²SCAN's energies, in the same gap, has (0/−1) at 1.28 eV. That study's energy at a charge of 0 isn't plain r²SCAN's, whose self-interaction tends to spread a carrier. The trapped hole's energy is taken from its orbital, as calculated in the same structure without that carrier.", "At a charge of −1, its 4 nearest H (at first 2.79 Å away) move by under 0.05 Å on average, its 8 nearest O (at first 3.08 to 3.10 Å away) move about 0.05 Å outwards, and its 8 nearest Na (at first 3.19 to 3.33 Å away) move about 0.15 Å inwards.", "With self-interaction taken out, the study in r²SCAN traps a hole 1.28 eV from the valence-band top, at a charge of 0. Methods can differ by half an eV or more on such a carrier, even on one structure.", "These further numbers aren't settled. A state at a charge of 0 isn't counted, since a carrier is bound less than in r²SCAN with its self-interaction taken out. If it is counted, then by HSE06's own states, at 0 and −1, (0/−1) lies 0.53 eV above the valence-band top.", "No starting structure put a second hole into the first one's distortion, so a state with two may lie lower than any here, which would deepen its level or add one.", "The study in r²SCAN has these doubts, which the hybrid hasn't tested. With the Fermi level at the valence-band top, Na on K's site and a distant vacancy of Na together cost 1.1 eV less, so there this vacancy may turn into such a pair.", "HSE06 often makes so wide a gap too narrow, by a few tenths of an eV or, in the widest, by over 2 eV, so levels may lie further from one edge or both than is given, and one just inside the true gap may be missed."]}, "run_times": {"this_property": ["Our DFT code, r²SCAN single point (6 atoms, 128 k-points): 5 s on 4 vCPUs (Intel Xeon).", "Our DFT code, HSE06 single point with band energies, 2 runs (6 atoms, 147 k-points): 2.6 min (bands at 2 k-points) and 2.7 min (bands at 1 k-point) on 16 vCPUs (Intel Xeon).", "Our DFT code, r²SCAN single point with band energies (6 atoms, 243 k-points, bands at 4 k-points): 5 s on 4 vCPUs (Intel Xeon).", "Our DFT code, r²SCAN DFPT Γ-point phonons, permittivity and Born charges with their ground state (6 atoms, 128 k-points, further k-points of its own for the field's response): 17 s on 4 vCPUs (Intel Xeon).", "pydefect, finite-size charge corrections, 12 runs: 2 to 4 s each on 4 vCPUs (AMD EPYC), summing to 36 s.", "Its runs, timed or not, include those on the perfect crystal, and the semilocal search for the defect's structures."]}}